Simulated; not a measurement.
{"formula": "FrNa2F3", "space_group": "I4/mmm", "property": "refractive index and optical absorption", "method": {"name": "r²SCAN with spin–orbit coupling, by independent particles, with the shift that would give HSE06's gap without the coupling, and without excitons, local fields or phonons", "program": "dft", "known_error": "In our tests it missed 15 measured gaps of compounds of Tl, Pb or Bi by 0.4 eV on average, mostly too low, and eight refractive indices were 4% too high."}, "notes": ["Each transition is smeared by 0.1 eV, which limits how well an onset is placed.", "The onsets rest on HSE06's gap, which is too narrow in such halides, and leave out excitons, which lower a real edge and so take back part of that error. In our tests on five, that gap lay from 1.5 eV under the measured edge of absorption to 0.3 above it.", "The remaining notes are on the crystal's structure and ground state.", "Nearly all the compounds of Fr from which the hull is built are copies of like elements' compounds, so a missing competing phase is likelier than usual.", "The gap of a halide in r²SCAN is typically 25 to 35% too narrow, by our tests.", "With spin–orbit coupling a gap in r²SCAN is usually too narrow, so it needn't be nearer the real one than the gap without."], "structure": {"cell": {"a": 4.334, "c": 11.349}, "sites": [["Fr", "2a", 0, 0, 0], ["Na", "4e", 0, 0, 0.3058], ["F", "2b", 0, 0, 0.5], ["F", "4d", 0, 0.5, 0.25]], "relaxed_in": "r²SCAN", "starting_structure": "a guess, made by putting other elements into another crystal's structure, with its cell estimated from like compounds, by learned potentials and a fit to DFT's volumes"}, "values": {"refractive_index_at_long_wavelengths": 1.48, "electronic_permittivity": 2.19, "refractive_index_at_589_nm": 1.49, "refractive_index_at_589_nm_by_polarisation": {"across c": 1.48, "along c": 1.5}, "birefringence_at_long_wavelengths": 0.013, "birefringence_at_589_nm": 0.014, "abbe_number": 74, "onset_of_direct_absorption_at_1_per_μm_eV": 7.39, "onset_above_band_gap_eV": 0.33, "onset_of_direct_absorption_at_10_per_μm_eV": 8.25, "direct_absorption_at_589_nm_per_μm": 0, "efficiency_of_an_ideal_solar_cell_0.5_μm_thick_by_direct_absorption_percent": 0.0}, "ground_state": {"method": "r²SCAN", "program": "dft", "energy_above_hull_meV_per_atom": 31, "magnetic_order": "none"}, "notes_on_the_results": {"notes": ["Every transition is moved up by 1.15 eV, which without the coupling would make the least direct gap 7.51 eV, as in HSE06. The coupling narrows r²SCAN's least direct gap by 0.19 eV, to 6.16 eV, which the shift makes 7.31 eV. It narrows r²SCAN's band gap by 0.25 eV, and the same change turns the 7.31 eV in HSE06 into 7.06 eV.", "Some polarisation reaches 1 per μm at 7.35 eV, and at 7.61 eV all of them do, a spread of 0.26 eV. By axis, it is first reached at 7.35 eV across c and 7.61 eV along c.", "Up to 14 eV, the mean ε₂, smoothed by 0.1 eV, has peaks of 2.2 at 11.2 eV and 2.1 at 12.2 eV.", "Without the coupling, by the same functional and shift, absorption would reach 1 per μm at 7.52 eV, which is 0.21 eV above its band gap of 7.31 eV; the spread between polarisations would be 0.30 eV; the index at 589 nm would be 1.49; the Abbe number would be 77.2; a film's efficiency would be 0.0%."]}, "run_times": {"this_property": ["r²SCAN single point (6 atoms, 100 k-points): 5 s on 4 vCPUs (Intel Xeon).", "HSE06 single point with band energies (6 atoms, 75 k-points, bands at 4 k-points): 6 s on 16 vCPUs (Intel Xeon).", "r²SCAN+SOC single point with band energies (6 atoms, 100 k-points, with a search for the band edges over many further k-points): 23 s on 16 vCPUs (Intel Xeon).", "r²SCAN+SOC single point with independent-particle optics (6 atoms, 147 k-points, 31,752-point k-mesh for the optics, 48 empty bands): 8.2 min on 32 vCPUs (AMD EPYC).", "r²SCAN single point with independent-particle optics (6 atoms, 147 k-points, 31,752-point k-mesh for the optics, 24 empty bands): 2.6 min on 16 vCPUs (Intel Xeon).", "r²SCAN single point with independent-particle optics (6 atoms, 147 k-points, 24 empty bands, k·p interpolation between the k-points): 38 s on 4 vCPUs (Intel Xeon).", "Together these used 5.3 vCPU-hours."]}}